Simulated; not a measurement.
{"formula": "Rb3Dy2HoO6", "space_group": "C2/m", "property": "electric field gradients and quadrupole couplings", "method": {"name": "r²SCAN", "program": "our DFT code", "known_error": "In our tests on 74 crystals, 83 quadrupole couplings of various elements lay typically 10% from the measured ones, and within 25% four times in five, though small ones can be far off."}, "notes": ["The gradients are for atoms at rest. Vzz is the tensor's principal value of largest size. A coupling is the size of eQVzz/h, for the isotope's tabulated quadrupole moment Q (Stone, IAEA, INDC(NDS)-0833, 2021). A site's number counts its element's sites in the structure's order.", "Any hyperfine field from the 4f moments of Dy and Ho is left out.", "The remaining notes are on the crystal's structure and ground state.", "Dy and Ho are calculated as trivalent, with their 4f electrons held in the core, so those moments and levels are left out. Their PAW files are pslibrary's, regenerated with an added f projector that was set by agreement with VASP.", "The gap in r²SCAN is usually too narrow, but the 4f levels that are left out, above all Pr's and Tb's, can really lie inside a wide gap, and make the real one narrower still."], "values": {"sites": {"Rb1": {"Vzz_1e21_V_per_m2": -13.0, "asymmetry": 0.0, "Vzz_axis": "at 43° to its shortest bond (to O)", "isotope": "87Rb", "quadrupole_coupling_size_MHz": 41.8, "highest_NQR_line_MHz": 20.9}, "Rb2": {"Vzz_1e21_V_per_m2": -13.0, "asymmetry": 0.0, "Vzz_axis": "at 43° to its shortest bond (to O)", "isotope": "87Rb", "quadrupole_coupling_size_MHz": 41.8, "highest_NQR_line_MHz": 20.9}, "Dy": {"Vzz_1e21_V_per_m2": null}, "Ho": {"Vzz_1e21_V_per_m2": null}, "O1": {"Vzz_1e21_V_per_m2": 0.2, "asymmetry": 0.33, "isotope": "17O", "quadrupole_coupling_size_MHz": 0.127, "highest_NQR_line_MHz": 0.037}, "O2": {"Vzz_1e21_V_per_m2": 0.21, "asymmetry": 0.33, "isotope": "17O", "quadrupole_coupling_size_MHz": 0.128, "highest_NQR_line_MHz": 0.038}}}, "structure": {"cell": {"a": 6.011, "b": 10.411, "c": 6.807, "beta": 107.12}, "sites": [["Rb", "2a", 0, 0, 0], ["Rb", "4g", 0, 0.3334, 0], ["Dy", "4h", 0, 0.1667, 0.5], ["Ho", "2d", 0, 0.5, 0.5], ["O", "4i", 0.2267, 0, 0.6755], ["O", "8j", 0.2244, 0.3341, 0.6755]], "relaxed_in": "r²SCAN", "starting_structure": "a calculated one from the Alexandria database"}, "ground_state": {"method": "r²SCAN", "program": "our DFT code", "energy_above_hull_meV_per_atom": 2, "magnetic_order_without_4f_moments": "none"}, "notes_on_the_results": {"notes": ["In 10²¹ V/m², Vzz comes out as +18.9 (asymmetry 0.00) at Dy and +18.4 (asymmetry 0.00) at Ho. That isn't given as a value, since the 4f electrons are frozen as a round shell, which leaves out their own gradient."]}, "run_times": {"this_property": ["Our DFT code, r²SCAN single point with electric field gradients (12 atoms, 180 k-points): 15 s on 4 vCPUs (Intel Xeon)."]}}